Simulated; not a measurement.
{"material": "amorphous Sb₂₃Ge₂₁Te₅₆", "family": "selector and phase-change alloys", "design": {"base": "Te", "second": "Ge", "second_percent": 21, "third": "Sb", "third_percent": 23, "fourth": null, "fourth_percent": 0}, "nominal_atomic_percent": {"Ge": 21.0, "Sb": 23.0, "Te": 56.0}, "method": "One cell of this glass, which learned potentials quenched from the melt and DFT then relaxed. One cell's values scatter about the glass's. The melts were cooled under a load, which was chosen to bring six trial glasses near their measured densities. So fast a quench leaves more disorder than a real glass has, and the composition may really crystallise or unmix. VASP then calculated the cells in r²SCAN+rVV10 at one k-point, without spin. A cell counts as relaxed if no force is over 0.15 eV/Å. A learned potential proposes how the ions follow a strain or a field, and directions in which it slides are pinned. That can leave one cell's modulus a fifth too high. The moduli are Voigt's averages, an upper bound. Neighbours are counted within 0.4 Å of the sum of their covalent radii but not across four-membered rings, and their means are over the atoms. The mean bond length averages each kind of bond's median. The formation energy is from the elements' crystals and molecules, whose runs had their own cutoff and k-meshes, with no correction. The electrons' responses are plain r²SCAN's. The spectrum is of independent electrons on a finer mesh, with the empty bands raised by HSE06's shift. Tauc's line is fitted where α is 100,000 to 400,000 per cm. The index is at 1550 nm, from that spectrum alone. The index leaves out the defects' absorption, below the Tauc gap or under 0.25 eV in r²SCAN. A nearly gapless cell's index can be a fifth from the others'.", "check_against_measurements": {"summary": "Against measurements on chalcogenide films and glasses, this method's mean error, and its root-mean-square error in a change, were: density 3% low and 4% (32 cases, and 1 with no value); Young's modulus 14% low and 20% (32 cases); index 7% high and 11% (18 cases); dielectric constant κ 4% high and 24% (8 cases, and 2 with no value); Tauc gap 22% low and 29% (27 cases). Over amorphous materials of all sorts, they were 1% high and 2% for 50 bond lengths, and 1% high and 13% for 53 coordination numbers. Between like materials the Tauc gap did no better than predicting no change. There were too few cases to judge dielectric constant κ. No formation energy or thermal conductivity was compared.", "properties": {"density": {"bar": "met", "least_change_taken_as_resolved": "10%"}, "Young's modulus": {"bar": "missed, with an error in a change of 20%, against a bar of 13% and 44% for predicting no change", "least_change_taken_as_resolved": "22%"}, "refractive index": {"bar": "missed, with an error in a change of 11%, against a bar of 3.5% and 22% for predicting no change", "least_change_taken_as_resolved": "13%"}, "mean bond length": {"bar": "missed, with an error in a change of 2.7% among films, against a bar of 2% and 22% for predicting no change", "least_change_taken_as_resolved": "4%"}, "mean coordination number": {"bar": "missed, with an error in a change of 13% (15% among films), against a bar of 10% and 69% for predicting no change", "least_change_taken_as_resolved": "17%"}}, "failed": {"Tauc gap, between like materials": "an error in a change of 29%, against a bar of 9% and 24% for predicting no change"}}, "atoms_in_the_cell": {"Ge": 22, "Sb": 24, "Te": 58}, "density_g_per_cm3": 5.864, "youngs_modulus_gpa": 24.483, "mean_coordination": 2.885, "mean_bond_length_angstrom": 2.861, "formation_energy_ev_per_atom": 0.031, "bulk_modulus_gpa": 21.239, "shear_modulus_gpa": 9.36, "failures": [], "structure_from_the_learned_potential": {"cubic_cell_side_angstrom": 14.849, "positions_angstrom": {"Ge": [[3.478, 7.974, 6.263], [13.741, 6.668, 0.329], [0.727, 11.599, 8.146], [9.535, 7.592, 11.818], [13.287, 8.366, 9.896], [14.106, 2.869, 8.26], [6.581, 12.431, 6.95], [2.101, 6.955, 8.31], [9.927, 10.827, 9.736], [12.135, 2.396, 2.448], [14.688, 11.731, 13.949], [13.91, 9.745, 12.068], [14.624, 14.272, 11.081], [3.235, 6.834, 11.694], [3.398, 0.432, 6.677], [2.797, 3.417, 3.388], [7.536, 6.884, 7.618], [12.96, 2.465, 12.903], [2.858, 13.792, 14.424], [0.208, 3.344, 5.936], [13.508, 5.858, 10.008], [3.595, 8.548, 1.931]], "Sb": [[2.16, 4.027, 14.194], [5.861, 1.879, 14.051], [11.326, 10.586, 14.706], [9.767, 0.025, 12.184], [5.84, 6.463, 0.065], [8.593, 5.471, 3.577], [9.797, 13.89, 4.241], [5.485, 11.206, 4.854], [8.941, 9.516, 4.728], [0.393, 6.946, 3.597], [4.957, 9.604, 9.56], [6.075, 14.847, 3.472], [2.691, 9.989, 14.66], [12.794, 10.437, 4.018], [13.849, 14.351, 6.995], [0.363, 0.736, 0.176], [8.429, 10.215, 14.428], [6.2, 12.73, 12.244], [4.947, 4.316, 6.912], [6.189, 0.814, 9.515], [8.582, 2.89, 5.038], [13.078, 7.876, 5.348], [10.056, 3.928, 10.113], [9.425, 4.13, 14.44]], "Te": [[3.617, 10.477, 7.189], [2.045, 8.897, 10.354], [7.894, 13.76, 14.227], [3.691, 2.473, 8.689], [1.135, 1.919, 12.408], [10.89, 5.146, 1.915], [10.785, 8.209, 9.151], [11.758, 11.432, 11.922], [0.754, 6.292, 13.151], [8.686, 7.386, 14.559], [1.311, 12.314, 1.335], [7.764, 12.251, 3.018], [11.98, 4.962, 12.076], [5.266, 2.845, 4.42], [7.728, 4.076, 7.705], [1.415, 1.32, 4.735], [8.824, 1.196, 2.596], [4.808, 11.917, 0.016], [10.76, 8.935, 2.56], [14.59, 8.902, 1.498], [2.257, 9.161, 4.15], [4.802, 8.515, 13.054], [8.255, 13.533, 10.078], [7.882, 5.764, 10.911], [1.579, 12.376, 11.965], [9.753, 6.927, 5.822], [0.882, 4.494, 9.777], [0.139, 12.208, 5.541], [7.108, 3.783, 1.221], [7.458, 14.843, 6.287], [10.121, 0.553, 8.112], [4.516, 0.226, 11.834], [4.603, 4.222, 12.72], [12.313, 4.873, 7.91], [14.636, 8.718, 7.574], [11.196, 2.014, 5.902], [4.092, 0.974, 1.27], [13.13, 12.605, 9.162], [13.63, 14.813, 2.976], [13.328, 4.281, 4.197], [4.866, 6.736, 9.248], [10.873, 11.123, 6.048], [12.171, 8.137, 13.47], [11.924, 1.322, 10.241], [4.767, 13.253, 8.682], [1.433, 14.449, 8.427], [8.213, 2.372, 11.772], [3.7, 13.273, 4.278], [8.068, 9.908, 11.572], [6.174, 8.663, 2.02], [13.965, 3.312, 0.541], [2.165, 5.102, 5.543], [11.554, 13.216, 2.054], [7.603, 10.136, 7.925], [13.237, 14.069, 13.628], [5.851, 7.182, 5.402], [10.785, 1.64, 14.585], [3.227, 5.981, 1.649]]}}, "structure_relaxed_by_dft": {"cubic_cell_side_angstrom": 15.001, "positions_angstrom": {"Ge": [[3.597, 7.904, 6.244], [13.931, 6.701, 0.282], [0.822, 11.855, 8.376], [9.823, 7.752, 11.727], [13.468, 8.548, 10.016], [14.242, 3.001, 8.356], [6.513, 12.583, 7.064], [2.056, 7.031, 8.403], [9.999, 11.075, 9.817], [12.256, 2.436, 2.476], [14.84, 11.911, 14.082], [14.101, 10.017, 12.214], [14.685, 14.431, 11.146], [3.346, 6.84, 11.826], [3.41, 0.522, 6.818], [2.75, 3.43, 3.47], [7.633, 6.887, 7.601], [12.96, 2.446, 13.096], [2.845, 13.966, 14.679], [0.12, 3.39, 5.945], [13.608, 5.982, 10.161], [3.654, 8.616, 1.934]], "Sb": [[2.213, 4.09, 14.306], [5.891, 1.878, 14.177], [11.415, 10.585, 14.835], [9.702, 0.038, 12.365], [5.93, 6.548, 0.12], [8.751, 5.561, 3.538], [9.923, 14.076, 4.516], [5.575, 11.322, 4.907], [9.126, 9.64, 4.828], [0.465, 7.001, 3.644], [4.838, 9.598, 9.657], [6.148, 14.956, 3.538], [2.74, 10.089, 14.827], [12.998, 10.465, 4.012], [14.041, 14.447, 6.958], [0.396, 0.786, 0.014], [8.513, 10.163, 14.47], [6.142, 12.838, 12.482], [5.023, 4.359, 6.86], [6.143, 0.716, 9.683], [8.689, 3.007, 5.068], [13.334, 7.929, 5.477], [10.28, 3.801, 10.173], [9.478, 4.081, 14.614]], "Te": [[3.646, 10.466, 7.226], [2.083, 8.904, 10.518], [7.804, 14.053, 14.41], [3.794, 2.522, 8.797], [1.044, 2.095, 12.46], [11.031, 5.219, 1.834], [10.996, 8.466, 9.179], [11.872, 11.582, 12.069], [0.857, 6.387, 13.28], [8.778, 7.392, 14.514], [1.307, 12.393, 1.336], [7.846, 12.447, 3.208], [12.026, 4.953, 12.214], [5.27, 2.858, 4.406], [7.739, 4.078, 7.809], [1.41, 1.336, 4.831], [9.08, 1.209, 2.768], [4.838, 12.104, 0.081], [10.882, 9.067, 2.565], [14.786, 8.913, 1.513], [2.333, 9.22, 4.15], [4.866, 8.565, 13.248], [8.311, 13.637, 10.198], [8.239, 5.852, 10.726], [1.522, 12.529, 12.041], [9.9, 6.982, 5.817], [0.905, 4.703, 9.803], [0.235, 12.248, 5.675], [7.183, 3.749, 1.273], [7.326, 0.041, 6.428], [10.118, 0.564, 8.314], [4.445, 0.159, 12.035], [4.663, 4.274, 12.84], [12.372, 4.965, 8.052], [14.857, 8.868, 7.694], [11.198, 2.003, 6.068], [4.042, 1.027, 1.271], [13.29, 12.771, 9.194], [13.721, 0.025, 3.028], [13.465, 4.363, 4.145], [4.952, 6.787, 9.316], [11.123, 11.196, 6.072], [12.407, 8.208, 13.56], [12.026, 1.212, 10.381], [4.695, 13.314, 8.832], [1.386, 14.721, 8.562], [8.203, 2.43, 11.87], [3.82, 13.393, 4.24], [8.182, 9.957, 11.588], [6.25, 8.744, 2.046], [14.081, 3.28, 0.509], [2.145, 5.141, 5.64], [11.648, 13.315, 2.329], [7.802, 10.418, 7.899], [13.349, 14.232, 13.77], [5.986, 7.04, 5.336], [10.806, 1.585, 14.796], [3.304, 6.031, 1.674]]}}, "run_times": ["melt and quench on a learned NEP in LAMMPS, and an anneal on PET-MAD-S 1.6, 6 runs (96 to 104 atoms): 800 to 1,661 s each on 4 vCPUs (AMD EPYC, Intel Xeon).", "r²SCAN+rVV10 relaxation in VASP, 6 runs (96 to 104 atoms): 1,002 to 4,196 s each on 16 vCPUs (AMD EPYC, Intel Xeon).", "r²SCAN response to a field in VASP, 3 runs (96 to 104 atoms): 1,903 to 9,895 s each on 16 vCPUs (AMD EPYC, Intel Xeon).", "r²SCAN+rVV10 elastic constants in VASP, 6 runs (96 to 104 atoms): 713 to 1,916 s each on 16 vCPUs (AMD EPYC, Intel Xeon).", "HSE06 levels in VASP, 4 runs (96 to 104 atoms): 181 to 366 s each on 16 vCPUs (AMD EPYC, Intel Xeon).", "r²SCAN optical spectrum in VASP, 4 runs (96 to 104 atoms): 342 to 921 s each on 16 vCPUs (AMD EPYC, Intel Xeon).", "r²SCAN response to a field in VASP, with no result: 104 s on 16 vCPUs (AMD EPYC).", "r²SCAN+rVV10 force constants in VASP, 2 runs (96 to 104 atoms): 641 to 793 s each on 16 vCPUs (AMD EPYC)."]}